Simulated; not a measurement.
{"formula": "BaGeF6", "space_group": "R-3m", "property": "doping limits", "method": {"name": "r²SCAN supercells of the charged native defects, at one k-point, corrected for their size, and set against HSE06's band edges", "program": "VASP 6.6.1, with our DFT code for the band edges and the permittivity, and pydefect 0.10.1 for the correction", "known_error": "Where two crystals' limits differed by 0.75 eV or more, the one with the lower value had reached the higher measured carrier density in 26 of 26 p-type pairs, mostly against three oxides, and 36 of 47 n-type ones, and in wide gaps the limits can be too hopeful by 0.7 eV or more."}, "notes": ["The limits are from vacancies of Ba, Ge and F; the vacancy of a whole GeF₆ ion; interstitial Ba, Ge and F; the antisites F on Ba, F on Ge, Ba on F, Ge on F and Ge on Ba. Net charges are in brackets, with any spin. With its electrons paired, each is taken at its usual charges, or, if it has none, at growing charges of both signs, up to one that is too great for it, and beyond 4 only as far as its ions' full charges lead. Unpaired electrons are tried where one of those states has a level for them. A listed state needn't be the defect's stable one anywhere in the gap, and at a high charge may include carriers that the host traps beside it. No molecular ion was calculated as an interstitial. The supercell has 64 atoms, and its images lie 9.7 Å apart. There, at one mean-value k-point, away from Γ, VASP relaxed 65 defect structures with PBEsol, and then, with r²SCAN, each defect's best at each charge that it held. A relaxation stops, often at its first step in the second functional, once it is predicted to gain under 4 meV more in the first or 8 meV in the second, and that gain is counted. One that runs out of steps may have up to 50 meV left. The size correction (after Kumagai and Oba) uses a static permittivity of 7.4 to 7.7 by axis.", "A limit is the Fermi level at which the first of these native defects costs nothing, and says nothing of whether a dopant dissolves or is shallow. The growth may be as rich in F as the element is at 0 K, and isn't limited by the hot gas.", "The remaining notes are on the crystal's structure and ground state.", "The gap of a halide in r²SCAN is typically 25 to 35% too narrow, by our tests."], "caution": "Some of these results are doubtful; see the notes after them.", "values": {"host_band_gap_eV": 8.56, "p_type_limit_above_valence_band_eV": 0.11, "n_type_limit_below_conduction_band_eV": null, "growth_for_these_limits": "the best for each doping", "are_only_lower_bounds": true}, "structure": {"cell": {"a": 7.341, "c": 7.107}, "sites": [["Ba", "3a", 0, 0, 0], ["Ge", "3b", 0, 0, 0.5], ["F", "18h", 0.1137, 0.8863, 0.6515]], "relaxed_in": "r²SCAN", "starting_structure": "a measured one from the Crystallography Open Database"}, "ground_state": {"method": "r²SCAN", "program": "our DFT code", "energy_above_hull_meV_per_atom": 0, "magnetic_order": "none"}, "notes_on_the_results": {"notes": ["Aligned by the mean electrostatic potential, HSE06's valence-band top lies 1.14 eV below r²SCAN's, and its conduction-band bottom 0.42 eV above r²SCAN's, whose gap is 7.00 eV with the supercell's settings. The chemical potentials are bounded by the crystal's competing phases, calculated in our DFT code with r²SCAN at 0 K. Any lower form of its own formula is ignored.", "p-type limit: 0.11 eV, counted from the valence-band top into the gap. With the Fermi level there, the F vacancy (+) and the GeF₆ vacancy (2+) cost nothing. This is in the growth that favours p-type doping most, with chemical potentials, counted from the elements at 0 K, of −13.81 eV for Ba, −13.15 eV for Ge and 0.00 eV for F, in equilibrium with F₂.", "In that growth, with the Fermi level at the valence-band top, the formation energies, in the order in which the donors would pin it, are −0.11 eV for the F vacancy (+), −0.21 eV for the GeF₆ vacancy (2+), 0.03 eV for interstitial F (+), 0.07 eV for F on Ge (2+, spin 1/2), 0.45 eV for F on Ge (3+), 1.39 eV for Ge on Ba (2+), 5.63 eV for interstitial Ge (4+), 6.89 eV for interstitial Ge (3+, spin 1/2), 2.78 eV for F on Ge (+, spin 1), 8.05 eV for interstitial Ge (2+), 5.24 eV for Ge on Ba (+, spin 1/2), 12.10 eV for Ge on F (2+, spin 1/2), 13.22 eV for interstitial Ge (+, spin 1/2) and 15.93 eV for Ge on F (+). Where a defect costs more at a greater charge, by these energies it never takes that charge with the Fermi level in the gap. For interstitial Ba (2+), a lower form of interstitial Ge (4+), Ba on F (+), Ba on F (3+), a lower form of Ge on F (+), Ge on F (3+) and Ge on F (5+) there is only a rough estimate from PBEsol, by which each would pin the Fermi level later. Around the F vacancy (+), its nearest Ge (at first 1.80 Å away) moves about 0.2 Å outwards.", "n-type limit: not settled, since a calculation gave no energy for the F vacancy (−), which might pin first. The structures that did settle put it at 1.66 eV or more, counted from the conduction-band bottom into the gap. With the Fermi level at that value, the Ba vacancy (2−) costs nothing. This is with chemical potentials, counted from the elements at 0 K, of −5.34 eV for Ba, 0.00 eV for Ge and −3.60 eV for F, in equilibrium with elemental Ge and solid BaF₂ from the Materials Project.", "In that growth, with the Fermi level at the conduction-band bottom, the formation energies, in the order in which the acceptors would pin it, are −3.31 eV for the Ba vacancy (2−), −2.63 eV for F on Ba (3−), −2.74 eV for the Ge vacancy (4−), −0.32 eV for interstitial F (−), 1.21 eV for the Ge vacancy (3−, spin 1/2), 1.12 eV for F on Ba (2−, spin 1/2), 4.84 eV for F on Ge (3−, spin 1), 7.55 eV for F on Ba (−) and 14.54 eV for F on Ge (−, spin 1). For a lower form of F on Ge (3−, spin 1), F on Ge (5−), F on Ge (2−), F on Ge (4−), Ba on F (−), Ge on F (−) and Ge on F (3−) there is only a rough estimate from PBEsol, by which each would pin the Fermi level later. Around the Ba vacancy (2−), its 12 nearest F (at first 2.79 to 2.87 Å away) move about 0.1 Å outwards.", "HSE06 often falls short in a gap this wide. DD-RSH-CAM, a hybrid whose exact exchange follows the crystal's screening in r²SCAN, puts the band edges 12.9 eV apart, by our DFT code and without spin–orbit coupling. With its edges in place of HSE06's, the same defects would give a p-type limit of 3.19 eV. That can't be trusted across so large a difference, but the limits from HSE06 are probably too hopeful.", "F on Ba (+) is left out, since it doesn't hold that charge here, and takes electrons from the valence band or from distant atoms. Ba on F (3−) is left out, since it gave no energy, so a limit may in truth lie deeper in the gap. Whether a defect holds a charge was tested only in PBEsol or r²SCAN, so a state that is left out might be held with the Fermi level between r²SCAN's band edge and HSE06's. The p-type limit lies beyond r²SCAN's own band edge, so such a state could pin the Fermi level sooner. One of the runs for F on Ge (+, spin 1) gave no usable energy, so a cheaper form may have been missed.", "A self-trapped hole in the perfect crystal, which isn't counted here, costs nothing with the Fermi level 1.33 eV above the valence-band top, so by this method it pins the Fermi level there first."]}, "run_times": {"this_property": ["Our DFT code, r²SCAN single point (8 atoms, 100 k-points): 8 s on 4 vCPUs (AMD EPYC).", "Our DFT code, HSE06 single point (8 atoms, 54 k-points): 12 s on 16 vCPUs (AMD EPYC).", "Our DFT code, r²SCAN single point with band energies (8 atoms, 160 k-points, bands at 4 k-points): 9 s on 4 vCPUs (AMD EPYC).", "Our DFT code, r²SCAN DFPT Γ-point phonons, permittivity and Born charges with their ground state (8 atoms, 100 k-points, further k-points of its own for the field's response): 12 s on 16 vCPUs (AMD EPYC).", "pydefect, finite-size charge corrections, 89 runs: 2 to 3 s each on 4 vCPUs (AMD EPYC), summing to 3.9 min.", "Our DFT code, r²SCAN DFPT permittivity and Born charges with their ground state (8 atoms, 100 k-points, further k-points of its own for the field's response): 12 s on 4 vCPUs (AMD EPYC).", "Our DFT code, RPA@r²SCAN dielectric matrix at one q-point with its ground state (8 atoms, 2×2×2 k-mesh, 992 empty bands, 150 eV screening cutoff): 9 s on 16 vCPUs (AMD EPYC).", "Our DFT code, DD-RSH-CAM single point (8 atoms, 54 k-points): 17 s on 16 vCPUs (AMD EPYC).", "Its runs, timed or not, include those on the perfect crystal, and any on an element, but not those behind its hull of competing phases."]}}